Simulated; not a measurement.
{"formula": "ZrTiPd2Sn2", "space_group": "Pm", "property": "Mössbauer parameters", "of": {"nucleus": "119Sn"}, "method": {"name": "r²SCAN", "program": "dft", "known_error": "In our tests its isomer shifts missed 27 measured ones by 0.12 mm/s on average, and its splittings were typically a quarter off, and too large for tin(II)."}, "notes": ["The parameters are for atoms at rest. Velocities are for the γ ray of 23.87 keV. The splitting has the sign of eQVzz, for the excited level's tabulated quadrupole moment Q of −132 mb (Stone, IAEA, INDC(NDS)-0833, 2021). A site's number counts its element's sites in the structure's order.", "The isomer shift is against CaSnO₃ or SnO₂, from the density at the nucleus by a straight line that is fitted to the measured shifts of 27 sites. How well it ranks similar crystals hasn't been tested.", "Spin–orbit coupling is left out, which can move the gradients at and beside Sn. In our tests it moved some heavy elements' by next to nothing, and Bi's in Bi₂Se₃ by over half.", "The remaining notes are on the crystal's structure and ground state.", "In an intermetallic compound, boride, carbide or silicide of a transition metal, the gap in r²SCAN can be too wide as well as too narrow."], "structure": {"cell": {"a": 8.863, "b": 4.433, "c": 13.293, "beta": 109.46}, "sites": [["Zr", "1a", 0, 0, 0], ["Zr", "1a", 0.2501, 0, 0.4984], ["Zr", "1a", 0.5012, 0, 0.0002], ["Zr", "1b", 0.1243, 0.5, 0.748], ["Ti", "1a", 0.7481, 0, 0.4969], ["Ti", "1b", 0.3759, 0.5, 0.25], ["Ti", "1b", 0.6244, 0.5, 0.7469], ["Ti", "1b", 0.875, 0.5, 0.2502], ["Pd", "1a", 0.1863, 0, 0.8739], ["Pd", "1a", 0.4399, 0, 0.3716], ["Pd", "1a", 0.6871, 0, 0.8702], ["Pd", "1a", 0.9329, 0, 0.3725], ["Pd", "1b", 0.0638, 0.5, 0.1298], ["Pd", "1b", 0.3177, 0.5, 0.6242], ["Pd", "1b", 0.5669, 0.5, 0.1295], ["Pd", "1b", 0.8066, 0.5, 0.6201], ["Sn", "1a", 0.1257, 0, 0.2511], ["Sn", "1a", 0.379, 0, 0.7489], ["Sn", "1a", 0.6263, 0, 0.2511], ["Sn", "1a", 0.8682, 0, 0.7438], ["Sn", "1b", 0.2523, 0.5, 0.0038], ["Sn", "1b", 0.5023, 0.5, 0.4955], ["Sn", "1b", 0.7501, 0.5, 0.9989], ["Sn", "1b", 0.9943, 0.5, 0.4963]], "relaxed_in": "r²SCAN", "starting_structure": "a calculated one from the Open Quantum Materials Database"}, "values": {"sites": {"Sn1": {"isomer_shift_mm_per_s": 1.56, "quadrupole_splitting_mm_per_s": 0.37, "Vzz_1e21_V_per_m2": -4.38, "asymmetry": 0.39, "Vzz_axis": "at 56° to its shortest bond (to Pd)"}, "Sn2": {"isomer_shift_mm_per_s": 1.55, "quadrupole_splitting_mm_per_s": 0.22, "Vzz_1e21_V_per_m2": -2.69, "asymmetry": 0.16, "Vzz_axis": "at 31° to its shortest bond (to Pd)"}, "Sn3": {"isomer_shift_mm_per_s": 1.55, "quadrupole_splitting_mm_per_s": 0.21, "Vzz_1e21_V_per_m2": -2.34, "asymmetry": 0.73, "Vzz_axis": "at 52° to its shortest bond (to Pd)"}, "Sn4": {"isomer_shift_mm_per_s": 1.56, "quadrupole_splitting_mm_per_s": -0.17, "Vzz_1e21_V_per_m2": 1.95, "asymmetry": 0.44, "Vzz_axis": "towards a neighbouring Pd"}, "Sn5": {"isomer_shift_mm_per_s": 1.56, "quadrupole_splitting_mm_per_s": -0.2, "Vzz_1e21_V_per_m2": 2.35, "asymmetry": 0.22, "Vzz_axis": "at 53° to its shortest bond (to Pd)"}, "Sn6": {"isomer_shift_mm_per_s": 1.55, "quadrupole_splitting_mm_per_s": -0.21, "Vzz_1e21_V_per_m2": 2.27, "asymmetry": 0.79, "Vzz_axis": "along c"}, "Sn7": {"isomer_shift_mm_per_s": 1.57, "quadrupole_splitting_mm_per_s": -0.38, "Vzz_1e21_V_per_m2": 4.59, "asymmetry": 0.02, "Vzz_axis": "at 53° to its shortest bond (to Pd)"}, "Sn8": {"isomer_shift_mm_per_s": 1.57, "quadrupole_splitting_mm_per_s": -0.21, "Vzz_1e21_V_per_m2": 2.47, "asymmetry": 0.2, "Vzz_axis": "towards a neighbouring Pd"}}, "mean_isomer_shift_mm_per_s": 1.56}, "ground_state": {"method": "r²SCAN", "program": "dft", "energy_above_hull_meV_per_atom": 11, "magnetic_order": "none"}, "notes_on_the_results": {"notes": ["By Löwdin's projections, Sn1's valence shell holds 1.41 s and 3.21 p electrons, of which the p orbital along the axis of Vzz holds 1.08 electrons, and the two across it 1.07 each on average; Sn2's valence shell holds 1.38 s and 3.21 p electrons, of which the p orbital along the axis of Vzz holds 1.08 electrons, and the two across it 1.07 each on average; Sn7's valence shell holds 1.39 s and 3.20 p electrons, of which the p orbital along the axis of Vzz holds 1.06 electrons, and the two across it 1.07 each on average. These counts move charge from anions to cations, so they compare only between sites with like neighbours, and to about 0.03 electron. In our tests an imbalance of under 0.2 electron followed the gradient poorly. In a few test crystals an s electron was worth about +3.6 mm/s of shift, and a p electron −0.4."]}, "run_times": {"this_property": ["r²SCAN single point with electric field gradients (24 atoms, 72 k-points): 42 s on 16 vCPUs (AMD EPYC).", "r²SCAN single point (24 atoms, 72 k-points): 74 s on 16 vCPUs (AMD EPYC).", "Together these used 31 vCPU-minutes."]}}